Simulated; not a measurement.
{"series": "adsorption of a growth species, as the reaction changes (crystal: InP; face: (111)A-2×2; cover: none)", "what_changes": "the reaction", "about": "These values are gathered from the members' own records, and the series may have further members that aren't given here. A pair of members is compared in the methods that have both. The methods disagree on it if two put it in opposite orders, each by more than any stated margin, and it's otherwise too close to tell if one is within that margin. Signs are counted likewise. A percentage is null where the mean size is within the margin. Agreement between methods doesn't show that they're right.", "quantities": [{"quantity": "the adsorption energy, in eV", "methods_and_checks": ["Plane-wave PAW DFT on slabs in the DFT code, with no zero-point terms. A learned potential proposed the structures, r²SCAN+rVV10 converged them, and any other method is a single point on those. This sort of step hasn't been checked against measurements. Where 17 of our saddles' energies from the gas were set against experiments, mostly for small molecules on silicon and metals, r²SCAN+rVV10 was off by 0.38 eV on average (70% of their mean size), and too low in 16. On the same structures the error was 0.30 eV (55%) in rev-vdW-DF2, 0.28 eV (51%) in RPBE. RPBE has no dispersion term, so can put a state that dispersion binds, as it does a large adsorbed molecule, far too high. The methods' agreement is therefore also counted without it."], "members": [{"member": "As₂(g) → As₂*", "r²SCAN+rVV10": -1.51, "HSE06-D3(BJ)": -1.85, "rev-vdW-DF2": -1.29, "RPBE": -0.7, "ωB97M-V": -1.04}, {"member": "As₄(g) → As₄*", "r²SCAN+rVV10": -0.67, "HSE06-D3(BJ)": -0.99, "rev-vdW-DF2": -0.62, "RPBE": 0.13, "ωB97M-V": -0.74}, {"member": "GaCH₃(g) → GaCH₃*", "r²SCAN+rVV10": -2.3, "HSE06-D3(BJ)": -2.32, "rev-vdW-DF2": -1.96, "RPBE": -1.48}, {"member": "GaCl(g) → GaCl*", "r²SCAN+rVV10": -1.5, "HSE06-D3(BJ)": -1.58, "rev-vdW-DF2": -1.13, "RPBE": -0.7}, {"member": "InCH₃(g) → InCH₃*", "r²SCAN+rVV10": -1.88, "HSE06-D3(BJ)": -1.98, "rev-vdW-DF2": -1.56, "RPBE": -0.99}, {"member": "InCl(g) → InCl*", "r²SCAN+rVV10": -1.13, "HSE06-D3(BJ)": -1.27, "rev-vdW-DF2": -0.77, "RPBE": -0.24}, {"member": "P₂(g) → P₂*", "r²SCAN+rVV10": -1.1, "HSE06-D3(BJ)": -1.36, "rev-vdW-DF2": -0.94, "RPBE": -0.4, "ωB97M-V": -0.75}, {"member": "Sb₂(g) → Sb₂*", "r²SCAN+rVV10": -2.19, "HSE06-D3(BJ)": -2.65, "rev-vdW-DF2": -1.89, "RPBE": -1.22, "ωB97M-V": -1.91}], "agreement": {"margin": 0.03, "all methods but RPBE": {"on_each_member's_sign": {"agree": 8, "disagree": 0}, "on_each_pair's_order": {"agree": 24, "disagree": 1, "too_close_to_tell": 3}}, "all methods": {"on_each_member's_sign": {"agree": 7, "disagree": 1}, "on_each_pair's_order": {"agree": 24, "disagree": 1, "too_close_to_tell": 3}}, "HSE06-D3(BJ) against r²SCAN+rVV10": {"on_each_member's_sign": {"agree": 8, "disagree": 0}, "on_each_pair's_order": {"agree": 25, "disagree": 1, "too_close_to_tell": 2}, "mean_difference": -0.215, "mean_absolute_difference_as_percent_of_the_mean_size": 14.0, "mean_absolute_difference_in_changes_between_members_as_percent_of_their_mean_size": 27.0}, "rev-vdW-DF2 against r²SCAN+rVV10": {"on_each_member's_sign": {"agree": 8, "disagree": 0}, "on_each_pair's_order": {"agree": 26, "disagree": 0, "too_close_to_tell": 2}, "mean_difference": 0.265, "mean_absolute_difference_as_percent_of_the_mean_size": 17.3, "mean_absolute_difference_in_changes_between_members_as_percent_of_their_mean_size": 18.9}, "ωB97M-V against r²SCAN+rVV10": {"on_each_member's_sign": {"agree": 4, "disagree": 0}, "on_each_pair's_order": {"agree": 5, "disagree": 0, "too_close_to_tell": 1}, "mean_difference": 0.258, "mean_absolute_difference_as_percent_of_the_mean_size": 21.4, "mean_absolute_difference_in_changes_between_members_as_percent_of_their_mean_size": 34.0}, "RPBE against r²SCAN+rVV10": {"on_each_member's_sign": {"agree": 7, "disagree": 1}, "on_each_pair's_order": {"agree": 26, "disagree": 0, "too_close_to_tell": 2}, "mean_difference": 0.835, "mean_absolute_difference_as_percent_of_the_mean_size": 54.4, "mean_absolute_difference_in_changes_between_members_as_percent_of_their_mean_size": 13.7}}}]}